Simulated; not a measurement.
{"formula": "La2Pt4Al3Si", "space_group": "P-4m2", "property": "orbital make-up of the electronic states", "method": {"name": "r²SCAN, with Löwdin's projections of the states", "program": "our DFT code", "known_error": "In our tests on 61 crystals, our DFT code and VASP agreed within 0.05 eV on a centre and 1 point on a share nine times in ten, but another choice of orbitals often changes a share by 10 to 60% of itself, and typically moves a centre by 0.1 eV, or by 0.3 for an early metal's d and 0.7 for a metal's p."}, "notes": ["Our DFT code projects the states on free atoms' orbitals, made orthogonal by Löwdin's method, and our own script averages over energy, so counts and shares are approximate.", "A shell's centre is the mean energy of the middle 80% of its filled states, over all its element's atoms, and its marks are the means around their 10% and 90% points. Its count includes its share of the bonds, so a formally empty shell has one too.", "Energies are from the Fermi level, and states are counted down to −12 eV, or −17 for La 5d, Al 3p and Si 3p. A shell may have gaps between its marks, so its centre is a mean and needn't be a level. Weight in a distant band can pull a mark far out, and the centre too.", "Densities of states are of both spins, and are converged to about 5%, except beside narrow peaks and in dips. Those at the Fermi level are averaged over about 0.1 eV, so beside a steep edge they take in its tail.", "The rest of the states lies in shells that aren't named, such as most elements' outer s, or in no orbital, as between the atoms. Most metals' empty p shells aren't projected on, so their neighbours' counts and shares take in part of that weight.", "The d shell of La is wide enough to take in part of the neighbours' states, so its weight in the filled states and at the Fermi level can be too high.", "The f shell of La is empty in the free atom, so its count is mixed in from other states, and its weight in the filled states and at the Fermi level depends much on the projection.", "These states are calculated without spin–orbit coupling, which would split Pt 5d."], "structure": {"cell": {"a": 4.329, "c": 10.224}, "sites": [["La", "2g", 0, 0.5, 0.2564], ["Pt", "1a", 0, 0, 0], ["Pt", "1b", 0.5, 0.5, 0], ["Pt", "2g", 0, 0.5, 0.6246], ["Al", "1c", 0.5, 0.5, 0.5], ["Al", "2g", 0, 0.5, 0.8731], ["Si", "1d", 0, 0, 0.5]], "relaxed_in": "r²SCAN", "starting_structure": "a calculated one from the Alexandria database"}, "values": {"filled_shells": {"La 5d": {"electrons_per_atom": 2.1, "centre_eV": -2.72, "lower_mark_eV": -6.8, "upper_mark_eV": -0.3}, "La 4f": {"electrons_per_atom": 0.2, "centre_eV": -2.14, "lower_mark_eV": -5.2, "upper_mark_eV": -0.2}, "Pt 5d": {"electrons_per_atom": 9.0, "centre_eV": -3.9, "lower_mark_eV": -5.5, "upper_mark_eV": -2.3}, "Al 3p": {"electrons_per_atom": 2.1, "centre_eV": -3.35, "lower_mark_eV": -7.1, "upper_mark_eV": -0.4}, "Si 3p": {"electrons_per_atom": 2.8, "centre_eV": -3.62, "lower_mark_eV": -6.8, "upper_mark_eV": -0.6}}, "states_at_the_fermi_level_per_eV_per_atom": 0.54, "mean_states_per_eV_per_atom_in_ranges_from_the_fermi_level": {"−1.5 to 0 eV": 0.49, "−0.3 to 0 eV": 0.61, "0 to 0.3 eV": 0.53, "0 to 1.5 eV": 0.43}, "shares_at_the_fermi_level_percent": {"Al 3p": 29, "La 5d": 27, "Pt 5d": 23, "Si 3p": 4, "La 4f": 3, "the rest": 13}, "states_at_the_fermi_level_per_eV_per_atom_of_its_element": {"La 5d": 0.72, "La 4f": 0.074, "Pt 5d": 0.31, "Al 3p": 0.53, "Si 3p": 0.23}}, "ground_state": {"method": "r²SCAN", "program": "our DFT code", "energy_above_hull_meV_per_atom": 15, "magnetic_order": "none"}, "notes_on_the_results": {"notes": ["Within 1.5 eV of the Fermi level the density of states, per eV and atom and averaged over about 0.1 eV, is highest (0.63) at −0.20 eV. It stays above half of that from −1.33 to +0.97 eV. Within 1.5 eV of the Fermi level it is lowest (0.27) at −1.45 eV."]}, "run_times": {"this_property": ["Our DFT code, r²SCAN single point with density of states (10 atoms, 256 k-points, 1,575-point k-mesh for the density of states): 28 s on 16 vCPUs (AMD EPYC)."]}}